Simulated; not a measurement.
{"formula": "Ag2PbCdCl6", "space_group": "R-3", "property": "effective masses", "method": {"name": "r²SCAN+rVV10 without spin–orbit coupling or phonons, as the bare bands' conductivity masses, averaged over each edge's carriers at 300 K", "program": "The DFT code and BoltzTraP2 26.3.1"}, "notes": ["A carrier's mass is the harmonic mean over directions.", "The distance to the next band is the least at one k-point, among the states within 0.1 eV of the edge.", "Spin–orbit coupling on its heavy atoms can change the masses markedly.", "Coordinates of k are in the reciprocal axes of the conventional cell.", "The remaining notes are on the crystal's structure and ground state.", "r²SCAN+rVV10 puts Cu's and Ag's filled d levels too high, so such a compound's gap is typically 1 to 2 eV too narrow, and can close.", "With spin–orbit coupling a gap in r²SCAN+rVV10 is usually too narrow, so it needn't be nearer the real one than the gap without."], "caution": "Some of these results are doubtful; see the notes after them.", "values": {"electron_mass_mₑ": 0.63, "electron_masses_by_direction_mₑ": {"in the ab plane": 0.56, "along c": 0.83}, "electron_density_of_states_mass_mₑ": 0.69, "effective_density_of_conduction_states_at_300_K_per_cm3": 1.4e+19, "conduction_bottom_at": "zone-boundary point k = (0, 0, 1.5)", "distance_to_the_next_conduction_band_eV": 0.89, "hole_mass_mₑ": 4.4, "hole_masses_by_direction_mₑ": {"in the ab plane": 3.8, "along c": 6.6}, "hole_density_of_states_mass_mₑ": 14, "effective_density_of_valence_states_at_300_K_per_cm3": 1.3e+21, "valence_top_at": "near k = (0.26, 0.21, 0.6)", "distance_to_the_next_valence_band_eV": 0.0}, "structure": {"cell": {"a": 6.784, "c": 19.653}, "sites": [["Ag", "6c", 0, 0, 0.1802], ["Pb", "3a", 0, 0, 0], ["Cd", "3b", 0, 0, 0.5], ["Cl", "18f", 0.009, 0.323, 0.5761]], "relaxed_in": "r²SCAN+rVV10", "starting_structure": "a calculated one from the Alexandria database"}, "ground_state": {"method": "r²SCAN+rVV10", "program": "dft", "energy_above_hull_meV_per_atom": 45, "magnetic_order": "none"}, "notes_on_the_results": {"notes": ["The valence band comes within 0.02 eV of its top at a point near k = (0.25, 0.21, 0.55) too.", "HSE06 puts the valence top at zone-boundary point k = (0, 0.5, 1), so the holes' masses may differ from these.", "A check of the slopes at some points suggests that the interpolation makes the holes about 9% too heavy.", "The remaining notes are on the crystal's structure and ground state.", "The crystal's relaxation began in space group P1 with 10 atoms in the primitive cell, and ended within 0.03 Å of the higher symmetry of space group R-3."], "on_the_method": {"known_error": "We have no test on bands as narrow as its holes', whose masses depend strongly on the functional, and whose real carriers often hop as small polarons."}}, "run_times": {"this_property": ["r²SCAN+rVV10 single point with band energies, 5 runs (10 atoms, 48 k-points): from 9 s (bands at 266 k-points) to 33 s (bands at 320 k-points) on 16 vCPUs, summing to 1.9 min.", "r²SCAN+rVV10 single point with band energies (10 atoms, 48 k-points, bands at 1 k-point): 11 s on 4 vCPUs (Intel Xeon).", "BoltzTraP2, band interpolation and Boltzmann transport (10 atoms, 5 bands, 634 irreducible k-points): 9 s on 4 vCPUs (AMD EPYC).", "Together these used 32 vCPU-minutes."]}}